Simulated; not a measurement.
{"formula": "Li2CaMnI6", "space_group": "R3", "property": "relaxed structure and formation energy", "method": {"name": "r²SCAN+U+rVV10 (U = 1.7 eV on Mn)", "program": "our DFT code", "known_error": "On oxides and halides with a U in our tests, it missed measured formation enthalpies by 0.03 eV per atom and volumes by 2% on average. Its competing phases and elements may have used any of our builds. Put on one zero, their energies agreed within 0.13 meV per atom in nine of ten, but about one magnetic run in fifty ended in another state."}, "notes": ["A learned potential took the relaxation's first steps, and DFT finished it. No distortion of lower symmetry was looked for, except any that an order of spins or orbitals brings, so the crystal may be unstable against one.", "The values with spin–orbit coupling rest on a further run, with no atom moved and the spins started along c. All the others leave it out. In our tests on six compounds, our DFT code and VASP differed by 0.01 eV per atom on average in the coupling's effect on the formation energy.", "The hull is built from a list of measured and predicted phases of these elements, in the same method. Most of those were relaxed by a learned potential and then loosely by DFT, which in a few left the potential's cell as it was.", "The energies of the metals with a U, and of O₂, F₂ and Cl₂, each have a shift that is fitted to measured formation enthalpies.", "A label such as Li1 counts that element's sites, in the structure's order.", "The formation energy is relative to bcc Li, fcc Ca, Mn's fitted energy and solid I₂.", "Our list of phases has no other structure of this formula, so none was compared.", "Its gap is called direct or indirect in the zone of the magnetic cell, which is twice as large as the crystal's primitive cell and folds its bands.", "In our tests on five chlorides and bromides, the gap in r²SCAN with a U was up to 1.5 eV too narrow.", "With spin–orbit coupling a gap in r²SCAN+U+rVV10 is usually too narrow, so it needn't be nearer the real one than the gap without.", "r²SCAN+U+rVV10 can choose the wrong magnetic order, or give one to a crystal that really has none."], "caution": "Some of these results are doubtful; see the notes after them.", "structure": {"cell": {"a": 7.429, "c": 20.612}, "sites": [["Li", "3a", 0, 0, 0], ["Li", "3a", 0, 0, 0.4981], ["Ca", "3a", 0, 0, 0.1836], ["Mn", "3a", 0, 0, 0.6823], ["I", "9b", 0.0046, 0.3358, 0.7557], ["I", "9b", 0.0152, 0.6959, 0.594]], "relaxed_in": "r²SCAN+U+rVV10 (U = 1.7 eV on Mn)", "before_relaxation": {"source": "a calculated one from the Alexandria database", "space_group": "R3", "cell": {"a": 7.513, "c": 20.745}, "sites": [["Li", "3a", 0, 0, 0], ["Li", "3a", 0, 0, 0.4982], ["Ca", "3a", 0, 0, 0.1841], ["Mn", "3a", 0, 0, 0.6821], ["I", "9b", 0.0087, 0.3345, 0.7552], ["I", "9b", 0.0138, 0.6994, 0.5944]]}}, "values": {"formation_energy_eV_per_atom": -1.32, "energy_above_hull_meV_per_atom": 36, "band_gap_eV": 3.61, "gap_is_direct": false, "least_direct_gap_eV": 3.69, "density_g_per_cm3": 4.4, "volume_Å3_per_atom": 32.84, "magnetic_order": "antiferromagnetic", "kind_of_order_is_decided_in_this_method": false, "net_moment_μB_per_formula_unit": 0.0, "formation_energy_with_spin_orbit_eV_per_atom": -1.303, "band_gap_with_spin_orbit_eV": 3.31, "dimensions_of_bonding": 3, "is_polar": true, "nearest_neighbours_Å": {"Li–I": 2.9, "Mn–I": 2.9, "Ca–I": 3.08}, "neighbours": {"Li1": "6 I (3 at 2.90 and 3 at 3.06 Å) [LiI₆ octahedron, angles 85 to 96°]", "Li2": "6 I (3 at 2.95 and 3 at 3.05 Å) [LiI₆ octahedron, angles 82 to 95°]", "Ca": "6 I (3 at 3.08 and 3 at 3.13 Å) [CaI₆ octahedron, angles 85 to 96°]", "Mn": "6 I (3 at 2.90 and 3 at 2.95 Å) [MnI₆ octahedron, angles 86 to 95°]", "I1": "1 Mn at 2.90 Å, 2 Li at 2.95 and 3.06 Å and 1 Ca at 3.13 Å", "I2": "2 Li at 2.90 and 3.05 Å, 1 Mn at 2.95 Å and 1 Ca at 3.08 Å"}, "shortest_distances_of_other_pairs_Å": {"Li–Ca": 3.78, "Li–Mn": 3.8}, "lowest_mixture_of_other_formulas": [{"formula": "LiI", "space_group": "Fm-3m", "share_of_atoms": 0.4, "formation_energy_eV_per_atom": -1.365, "structure_is_from": "the Materials Project"}, {"formula": "CaI2", "space_group": "P-3m1", "share_of_atoms": 0.3, "formation_energy_eV_per_atom": -1.849, "structure_is_from": "the Materials Project"}, {"formula": "MnI2", "space_group": "P-3m1", "share_of_atoms": 0.3, "formation_energy_eV_per_atom": -0.848, "structure_is_from": "the Materials Project"}], "energy_above_that_mixture_meV_per_atom": 36}, "notes_on_the_results": {"notes": ["Through its 6 I, Li1 shares a face with 1 Ca, edges with 3 Mn, and corners with 6 Li (Li–I–Li 131 to 136°) and 3 Ca. Through its 6 I, Li2 shares a face with 1 Mn, edges with 3 Ca, and corners with 6 Li (Li–I–Li 131 to 136°) and 3 Mn. Through its 6 I, Ca shares a face with 1 Li, edges with 3 Li, and corners with 3 Li and 6 Mn. Through its 6 I, Mn shares a face with 1 Li, edges with 3 Li, and corners with 3 Li and 6 Ca.", "The magnetic order is undecided, since the lowest states are too close to rank with confidence. The spins lie 7.4 Å or more apart and hardly couple, so they would be paramagnetic at all but the lowest temperatures.", "Occupations of the d shells' natural orbitals, out of 1 for each spin, with U = 1.7 eV on Mn: Mn, majority 1.00 × 5 and minority 0.10 × 2, 0.02 × 3.", "Its band edges weren't searched for again with spin–orbit coupling, so its gap with that may be too wide."]}, "run_times": {"relaxation_and_ground_state": ["The learned potential PET-OMat, first guess at the structure, which DFT may not use (10 atoms): 10 s on 4 vCPUs (AMD EPYC).", "Our DFT code, r²SCAN+U+rVV10 single point, 4 runs (10 atoms, spin-polarised): from 17 s (50 k-points, light settings) to 27 s (3×3×3 k-mesh) on 4 vCPUs (Intel Xeon), summing to 82 s.", "Our DFT code, r²SCAN+U+rVV10 single point, 6 runs (spin-polarised): from 18 s (20 atoms, 25 k-points, light settings) to 42 s (20 atoms, 32 k-points, light settings) on 16 vCPUs (Intel Xeon), summing to 2.7 min.", "Our DFT code, r²SCAN+U+rVV10 relaxation (10 atoms, 3×3×3 k-mesh, spin-polarised, 4 steps): 15 s on 16 vCPUs (Intel Xeon).", "Our DFT code, r²SCAN+U+rVV10 single point with band energies, 5 runs (20 atoms, spin-polarised): from 27 s (16 k-points, bands at 9 k-points) to 2.2 min (64 k-points, bands at 41 k-points) on 16 vCPUs (Intel Xeon), summing to 7.1 min.", "Our DFT code, r²SCAN+U+rVV10+SOC single point with band energies (20 atoms, 16 k-points, bands at 9 k-points): 45 s on 16 vCPUs (Intel Xeon).", "Together these used 3.0 vCPU-hours."]}}